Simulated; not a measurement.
{"film": "amorphous SiBCN with 8% H", "guest": "Ba", "method": "Plane-wave PAW DFT in our DFT code, at Γ, in fixed periodic cells with one added atom of the guest. Many starts were proposed by a learned potential, and r²SCAN found every structure here, with a cutoff of 330 eV, coarse grids and a held total spin. Energies are single points at those structures, with a free spin and the program's search for lower electronic states, in r²SCAN, r²SCAN+rVV10 and PBEsol at 570 eV, and in HSE06 and DD-PBE0 at 510 eV. (The cutoffs are smooth, and the program's warnings quote their upper ends, 10% higher.) Another method may prefer another site, spin or path than r²SCAN's. DD-PBE0 is PBE0 with 1/ε∞ of exact exchange, here 0.27. A full shell with a wide gap was tested for a magnetic state only in r²SCAN. There is no spin–orbit coupling, and no thermal or zero-point term. A cell's highest filled and lowest empty Kohn–Sham levels are given where they lie at the guest, shifted for its images, which can put them outside the gap.", "cells": "The film is modelled by 5 periodic cells, with no surface, which were chosen from 12 for a low energy and a wide gap. Each was built from chosen groups, with no dangling bond, by Wooten, Winer and Weaire's bond switching on our own rough springs, at a chosen 2.3 g/cm³, so its chemistry is assumed, and a deposited film has more defects. The learned potential PET-MAD-S 1.6 then relaxed each, with or without a brief anneal, and kept whichever of 20 or more local disturbances lowered it, and r²SCAN+rVV10 relaxed it to zero stress. This record uses 3 of them. Once relaxed, the first has a threefold Si, a twofold B and two threefold C, and the second a twofold N.", "check_against_measurements": "We found no measured energy of solution or charge level to check these against. Ten ions' bonds in silica, two silicate glasses and As₂Se₃ were a mean of 3.7% from those in X-ray absorption, and mostly too long, which missed our mark of 3%. The measured ions have compensating charges nearby, which these lack, and six are in a glass of another composition.", "known_errors": "Cells scatter by a median 0.14 eV, and in 10 trials another seed's first search moved the stablest energy by a mean of 0.15 eV (each about 6% of a typical one), and at worst by 0.65 eV. In cells four times as large, 9 energies at charge +1 moved by a mean of 0.02 eV (about 1%), 16 at +2 by 0.10 eV (2%), and 10 at higher charges by 0.25 eV (5%), and at worst by 0.53 eV. About a tenth of charged sites have a potential that is centred away from the guest, and can be further off. VASP's r²SCAN, at the same structures, differed from 21 energies of solution by a mean of 0.04 eV (1.5%). A search twice as hard found a site over 0.1 eV lower for 16 of 81 charges, and ended that much higher for 3. Real films have rarer and deeper sites, and other defects, than a few small cells do, and their density may differ.", "film_alone": {"atoms_in_a_cell": {"Si": 28, "B": 24, "N": 54, "C": 8, "H": 10}, "density_g_per_cm3": 2.4, "r²SCAN_permittivity_at_Γ_as_a_median_of_three_cells": {"static": 6.78, "optical": 3.76}, "gap_at_Γ_eV": {"r²SCAN": 2.57, "r²SCAN+rVV10": 2.55, "PBEsol": 2.1, "HSE06": 3.32, "DD-PBE0": 4.23}, "flaws_summed_over_these_cells": {"Si with 3 bonds": 1, "Si with 5 bonds": 1, "B with 2 bonds": 1, "N with 4 bonds": 4, "C with 3 bonds": 2, "N with 2 bonds": 1, "B with 4 bonds": 2}}, "definitions": "An energy of solution is that of moving one atom from its own crystal (bcc Ba, relaxed in each semilocal method on a dense mesh), or from the vacuum, to the lowest site found in a cell. Any electrons go to or from the middle of that method's gap. A real contact sets another Fermi level, and each eV higher adds the charge × 1 eV, so a negative energy needn't mean that the metal dissolves. A charge is the whole cell's, and needn't be the guest's oxidation state. Its images are corrected by Kumagai and Oba's scheme. Charges from 0 to +2 were tried. A learned potential relaxed over 100 starts in a cell, in its voids and its bonds, and at each charge r²SCAN relaxed the lowest few and some others. In cell 3 r²SCAN also started from low sites found there for Sr. The guest replaces no atom, so a slow reaction with the film could end lower. A charge has values only if r²SCAN leaves no loose electron, hole or spin in the film in at least half of the cells, though the film's own bonds may take up or give a pair of electrons. A level under 0 or over the gap lies in a band. Two of the film's atoms count as bonded up to 0.33 Å over their covalent radii's sum, unless both are Si, Ge, B or P and they share two or more N, O or C neighbours. A bond is listed as broken or made only if their distance also changes by over 0.5 Å, and a metal's contacts with metals, Si or Ge aren't listed.", "stablest_charge_at_mid-gap": {"r²SCAN": "0", "r²SCAN+rVV10": "0", "PBEsol": "0", "HSE06": "0", "DD-PBE0": "0"}, "references'_moments_μB": {"an_atom_of_its_crystal": {"r²SCAN": 0.0, "r²SCAN+rVV10": 0.1, "PBEsol": 0.0}}, "mean_charge_levels_over_the_valence_edge_eV": {"PBEsol": {"+2/0": 0.2}, "HSE06": {"+2/0": 0.88}, "DD-PBE0": {"+2/0": 1.35}}, "methods_agree_on": {"the_stablest_charge": true, "the_sign_from_its_crystal": true, "the_sign_from_the_free_atom": true}, "by_charge": {"+2": {"mean_from_its_crystal_eV": {"r²SCAN": -2.05, "r²SCAN+rVV10": -2.35, "PBEsol": -1.88}, "mean_from_the_free_atom_eV": {"r²SCAN": -4.06, "r²SCAN+rVV10": -4.55, "PBEsol": -3.99, "HSE06": -3.79, "DD-PBE0": -3.84}, "r²SCAN_lowest_sites": {"cell 1": {"from_its_crystal_eV": -2.06, "charge_correction_in_that_eV": 1.19, "film's_bonds_changed": {"made": {"B–N": 1}}, "neighbours_Å": "N 2.87, N 3.02, N 3.04, N 3.10, N 3.33, B 3.51", "guest's_Bader_charge_e": 1.65, "cell's_moment_μB": 0}, "cell 2": {"charge_correction_in_that_eV": 1.29, "film's_bonds_changed": {"broken": {"Si–N": 3, "B–N": 2}, "made": {"Si–N": 2, "B–N": 1}}, "neighbours_Å": "N 2.60, C 2.93, N 2.96, H 3.02, N 3.17, N 3.24", "guest's_Bader_charge_e": 1.59, "cell's_moment_μB": 0, "atoms_within_3.6_Å_of_the_guest_xyz": "N 1.39 0.25 2.18; C -1.12 -0.89 2.56; N 1.98 -1.96 1.00; B 2.30 -0.73 1.78; H 2.53 1.46 0.77; B -2.32 -0.08 2.13; N -2.81 1.09 -1.00; N -1.63 -2.80 0.15; H 0.00 -1.45 -3.09; Si 0.33 -0.16 3.42; H -2.68 0.90 -1.99; Si -1.38 -2.57 1.90; B 1.04 -3.09 1.24; N 3.19 1.47 -0.02; B -2.44 2.47 -0.67; N -3.27 -0.70 1.18"}, "cell 3": {"from_its_crystal_eV": -2.08, "charge_correction_in_that_eV": 1.28, "film's_bonds_changed": {"broken": {"B–N": 1}}, "neighbours_Å": "N 2.61, H 2.81, N 2.91", "guest's_Bader_charge_e": 1.67, "cell's_moment_μB": 0, "atoms_within_3.6_Å_of_the_guest_xyz": "N -2.15 -1.43 0.39; H 1.15 0.17 2.56; N 1.75 0.85 2.08; N -2.14 1.93 -0.38; B -1.55 -2.72 0.43; H 0.14 3.04 -1.61"}}}}, "charges_with_no_value": {"+1": "In r²SCAN much of the spin lies in the film, away from the guest, in most or all of the cells."}, "doubts": ["Some of these results are doubtful; see the notes after them."], "notes_on_the_results": {"doubts": ["No lower charge than the stablest was tried.", "At charge 0 in cell 1, the guest binds to or undoes a flaw of the cell's own (B with 2 bonds, N with 4 bonds), which may hold some of the charge, and may be rarer in a real film.", "At charge 0 in cell 3, the guest binds to or undoes a flaw of the cell's own (B with 4 bonds), which may hold some of the charge, and may be rarer in a real film.", "At charge 0, the cells' sites rank quite differently in PBEsol than in r²SCAN, so the mean there is probably too high, and its levels unsure.", "At charge +2 in cell 1, the guest binds to or undoes a flaw of the cell's own (B with 2 bonds), which may hold some of the charge, and may be rarer in a real film.", "At charge +2 in cell 2, the guest binds to or undoes a flaw of the cell's own (N with 4 bonds), which may hold some of the charge, and may be rarer in a real film.", "At charge +2 in cell 2, the film ends 0.15 eV lower in r²SCAN once the guest is taken out again, and that gain isn't counted.", "At charge +2 in cell 3, the guest binds to or undoes a flaw of the cell's own (B with 4 bonds), which may hold some of the charge, and may be rarer in a real film.", "At charge +2, the cells' sites rank quite differently in PBEsol than in r²SCAN, so the mean there is probably too high, and its levels unsure."]}, "run_times": ["the guest's starting places, by geometry alone, 3 runs: 11 to 15 s each on 4 vCPUs (AMD EPYC 9755).", "relaxations with a learned potential, and not DFT, 18 runs (125 atoms): 6 to 32 s each on one shared H100.", "relaxations at each charge, in r²SCAN at the searches' cutoff, in our DFT code, 3 runs (125 atoms): 66 to 81 s each on one H100.", "relaxations at each charge, in r²SCAN at the searches' cutoff, in our DFT code, 4 runs (125 atoms): 40 to 291 s each on 4 vCPUs (AMD EPYC 9755).", "single points in r²SCAN, then r²SCAN+rVV10, then PBEsol, with the search for lower states, in our DFT code, 9 runs (124 to 125 atoms): 41 to 113 s each on 8 vCPUs (AMD EPYC, AMD EPYC 9755).", "single points in HSE06, then DD-PBE0, with the search for lower states, in our DFT code, 3 runs (124 atoms): 13 to 15 s each on one H200.", "relaxations of the film with the guest taken out, in r²SCAN at the searches' cutoff, in our DFT code, 4 runs (124 atoms): 109 to 544 s each on 4 vCPUs (AMD EPYC 9755).", "single points in r²SCAN, with the search for lower states, in our DFT code, 4 runs (124 atoms): 48 to 302 s each on 8 vCPUs (AMD EPYC 9755).", "single points in HSE06, then DD-PBE0, with the search for lower states, in our DFT code, 6 runs (125 atoms): 14 to 20 s each on one H100.", "the free atom in r²SCAN, in our DFT code (1 atoms): 441 s on 8 vCPUs (AMD EPYC).", "the free atom in r²SCAN+rVV10, in our DFT code (1 atoms): 303 s on 8 vCPUs (AMD EPYC).", "the free atom in PBEsol, in our DFT code (1 atoms): 15 s on 8 vCPUs (AMD EPYC).", "the free atom in HSE06, in our DFT code (1 atoms): 33 s on 8 vCPUs (AMD EPYC).", "the free atom in DD-PBE0, in our DFT code (1 atoms): 54 s on 8 vCPUs (AMD EPYC 9755).", "the guest's own crystal, relaxed in r²SCAN, in our DFT code (1 atoms): 53 s on 8 vCPUs (AMD EPYC).", "the guest's own crystal, relaxed in r²SCAN+rVV10, in our DFT code (1 atoms): 241 s on 8 vCPUs (AMD EPYC).", "the guest's own crystal, relaxed in PBEsol, in our DFT code (1 atoms): 17 s on 8 vCPUs (AMD EPYC)."]}